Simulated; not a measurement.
{"formula": "AuSnF6", "space_group": "P-1", "property": "Mössbauer parameters", "of": {"nucleus": "197Au"}, "method": {"name": "r²SCAN+rVV10", "program": "dft", "known_error": "Those of linear gold(I) were 11 to 38% too small, and those of square-planar gold(III) up to 1.9 mm/s off, most of all where the measured one is near zero. These runs use the DFT code's usual PAW data, as the ground state did."}, "notes": ["The hyperfine field rests on the calculated magnetic order, leaves out its orbital and dipolar parts, which can be as large, and isn't given as a value. It has hardly been tested at this nucleus, and may be several times off.", "Spin–orbit coupling is left out, which can move the gradients at and beside Au and Sn. In our tests it moved some heavy elements' by next to nothing, and Bi's in Bi₂Se₃ by over half.", "The gradients are those of the magnetic state, whose order, uneven filling of the orbitals or slight distortion can give a site a gradient or an asymmetry that the structure's symmetry forbids.", "The line was fitted to shifts from −1.47 to +2.45 mm/s, so one outside that range may be further off.", "The remaining notes are on the crystal's structure and ground state.", "Without a U, the gap in r²SCAN+rVV10 of a compound with moments on an open d shell can be several times too narrow.", "With spin–orbit coupling a gap in r²SCAN+rVV10 is usually too narrow, so it needn't be nearer the real one than the gap without.", "r²SCAN+rVV10 can choose the wrong magnetic order, or give one to a crystal that really has none."], "structure": {"cell": {"a": 5.107, "b": 4.966, "c": 5.602, "alpha": 69.22, "beta": 86.57, "gamma": 60.28}, "sites": [["Au", "1a", 0, 0, 0], ["Sn", "1f", 0.5, 0, 0.5], ["F", "2i", 0.1342, 0.129, 0.2741], ["F", "2i", 0.2233, 0.2114, 0.7306], ["F", "2i", 0.4745, 0.4145, 0.285]], "relaxed_in": "r²SCAN+rVV10", "starting_structure": "a calculated one from the Alexandria database"}, "values": {"sites": {"Au": {"isomer_shift_mm_per_s": null, "quadrupole_splitting_mm_per_s": -2.9, "Vzz_1e21_V_per_m2": -27.3, "asymmetry": 0.04, "Vzz_axis": "at 89° to its shortest bond (to F)", "contact_hyperfine_field_T": null}}}, "ground_state": {"method": "r²SCAN+rVV10", "program": "dft", "energy_above_hull_meV_per_atom": 29, "magnetic_order": "antiferromagnetic"}, "notes_on_the_results": {"notes": ["The parameters are for atoms at rest. Velocities are for the γ ray of 77.3 keV. The splitting has the sign of eQVzz, for the ground level's tabulated quadrupole moment Q of +547 mb (Stone, IAEA, INDC(NDS)-0833, 2021).", "At Au the isomer shift comes out as −6.34 mm/s.", "At Au the calculation gives a contact hyperfine field of size 162.6 T.", "By Löwdin's projections in the DFT code, Au's d orbitals hold 9.21 electrons, and dxy + dx²−y² − (dxz + dyz)/2 − dz² is −0.63, with z along the axis of Vzz. These counts move charge from anions to cations, so they compare only between sites with like neighbours, and to about 0.03 electron. A positive imbalance makes Vzz more positive, but uneven p orbitals, which aren't counted, often outweigh it.", "The isomer shift is against a source in Pt, from the density at the nucleus by a straight line that is fitted to the measured shifts of 12 sites. It misses those by nearly a fifth of their range, so the shift isn't given as a value."]}, "run_times": {"this_property": ["r²SCAN+rVV10 single point with electric field gradients (16 atoms, 189 k-points, spin-polarised): 3.0 min on 4 vCPUs (Intel Xeon).", "r²SCAN+rVV10 single point (16 atoms, 189 k-points, spin-polarised): 43 s on 16 vCPUs (AMD EPYC).", "Together these used 23 vCPU-minutes."]}}